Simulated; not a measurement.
{"formula": "KTlTeO3", "space_group": "P-3", "property": "band gap", "method": {"name": "HSE06, without phonons or spin–orbit coupling, but for the values that name the coupling", "program": "dft", "known_error": "In our tests on 150 semiconductors to which it gave 1 to 4 eV, HSE06 missed the measured gap by 0.3 eV on average, and was up to about 1 eV too narrow in ionic ones."}, "notes": ["HSE06's band edges were sought on its k-mesh, at points where the ground state's bands lie at or near their edges, and where its own levels pointed to a narrower gap. So a place that symmetry doesn't fix is usually taken from those bands, and is only rough.", "The change that spin–orbit coupling makes to the gap is from HSE06 made self-consistent with it.", "In our tests on 16 gaps under 4 eV, HSE06 with the coupling was 0.2 eV narrower than measured on average, and it can be 1 eV narrower in an ionic crystal.", "Coordinates of k are in the reciprocal axes of the conventional cell."], "values": {"band_gap_eV": 3.44, "gap_type": "indirect", "valence_top_at": "Γ", "conduction_bottom_at": "K", "least_direct_gap_eV": 3.72, "least_direct_gap_at": "near k = (0.33, 0.24, 0)", "band_gap_with_spin_orbit_eV": 3.36, "least_direct_gap_with_spin_orbit_eV": 3.64}, "structure": {"cell": {"a": 6.31, "c": 7.227}, "sites": [["K", "1a", 0, 0, 0], ["K", "1b", 0, 0, 0.5], ["Tl", "2d", "1/3", "2/3", 0.1295], ["Te", "2d", "1/3", "2/3", 0.6425], ["O", "6g", 0.1156, 0.3739, 0.7588]], "relaxed_in": "r²SCAN", "starting_structure": "a calculated one, made by putting other elements into a structure from the Materials Project or the Crystallography Open Database and relaxing it with the learned potential PET-OMat"}, "ground_state": {"method": "r²SCAN", "program": "dft", "energy_above_hull_meV_per_atom": 26, "band_gap_eV": 2.79, "band_gap_with_spin_orbit_eV": 2.71, "magnetic_order": "none"}, "run_times": {"this_property": ["HSE06 single point with band energies, 2 runs (12 atoms): 6 s (18 k-points, bands at 1 k-point) and 36 s (4×4×4 k-mesh, bands at 2 k-points) on 16 vCPUs.", "HSE06+SOC single point with band energies (12 atoms, 18 k-points, bands at 1 k-point): 78 s on 16 vCPUs (Intel Xeon).", "Together these used 32 vCPU-minutes."]}}